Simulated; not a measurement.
{"formula": "Y12Co6Sn", "space_group": "Im-3", "property": "magnetic ordering temperature, exchange couplings and magnons", "method": {"name": "r²SCAN linear response, with a classical Monte Carlo", "program": "The DFT code and UppASD 6.0.2"}, "notes": ["The spins are turned slightly, with all the electrons free to relax, and the energy is mapped on E = −Σ J e·e over pairs of unit vectors, so a positive J favours parallel spins.", "The Curie–Weiss temperature is much rougher than an ordering temperature, and can have the wrong sign where couplings compete.", "A coupling's neighbours are the number of such pairs that an atom of its first site has, on average.", "The values leave out spin–orbit coupling.", "The remaining notes are on the crystal's structure and ground state.", "r²SCAN puts the magnetic metals Cr, Fe and Co too low in energy beside many of their compounds, so one that has been made can seem unstable, most of all where that element is among its competing phases.", "r²SCAN can give a metal moments that are too large, or that the real one lacks, and can choose the wrong order."], "caution": "Some of these results are doubtful; see the notes after them.", "values": {"curie_temperature_K": 213, "mean_field_temperature_K": 345, "curie_weiss_temperature_K": 345, "model_keeps_the_order": true, "magnon_bandwidth_meV": 341, "mean_spins_by_hirshfeld_partitioning_μB": {"Co": 0.82}, "chief_couplings": [{"pair": "Co–Co", "distance_Å": 2.16, "neighbours": 1, "J_meV": 47.2}, {"pair": "Co–Co", "distance_Å": 3.94, "neighbours": 4, "J_meV": 2.4}, {"pair": "Co–Co", "distance_Å": 6.04, "neighbours": 4, "J_meV": 3.8}, {"pair": "Co–Co", "distance_Å": 6.26, "neighbours": 8, "J_meV": 1.4}, {"pair": "Co–Co", "distance_Å": 7.39, "neighbours": 4, "J_meV": -1.2}, {"pair": "Co–Co", "distance_Å": 9.73, "neighbours": 4, "J_meV": 0.8}, {"pair": "Co–Co", "distance_Å": 9.73, "neighbours": 2, "J_meV": 0.4}]}, "structure": {"cell": {"a": 9.727}, "sites": [["Y", "24g", 0, 0.1931, 0.3024], ["Co", "12e", 0.1108, 0, 0.5], ["Sn", "2a", 0, 0, 0]], "relaxed_in": "r²SCAN", "starting_structure": "a calculated one from the Alexandria database"}, "ground_state": {"method": "r²SCAN", "program": "dft", "energy_above_hull_meV_per_atom": 13, "magnetic_order": "ferrimagnetic"}, "notes_on_the_results": {"notes": ["In this calculation it is a metal. The moment on Y (0.36 μB) counts as induced, and not as a spin. Induced moments are by Hirshfeld's partitioning. The spins of Co are given the atoms' own moments, by Hirshfeld's partitioning, since the DFT code's figure for the moment that turns with each is much smaller, or of the other sign. The magnons depend on that choice, and are rough.", "All of one atom's couplings add up to: Co +89.1 meV. The model fades them out between 12 and 24 Å, and each sum is of the faded ones, though the chief couplings are given whole.", "In the model this order is stable against every small turn, so no spiral, canting or other order lies lower.", "Moments this small change their size as they turn, which the model leaves out, so the temperatures may be wrong by a factor of two or more.", "The magnons are from linear spin-wave theory without anisotropy, and the stiffness D of ħω = Dq² is 6600 meV Å². That is an exchange stiffness A of 3.4 pJ/m. The stiffness is for the crystal's own net moment, which is 0.12 times the sum of the model's spins. With the two so far apart, neither stiffness is given as a value. The higher magnons would be broadened by the electrons' spin flips. The model holds these small moments at a fixed size, so its magnons may be far off.", "The response is on a k-mesh of 216 points, with a smearing of 0.1 eV.", "A metal's distant couplings converge slowly. In our test on 142 metals of up to 16 atoms, by the force theorem, a k-mesh 1.5 times as fine, with the couplings faded out by 36 Å, changed the mean-field temperature by a median 1%. It changed those stiffnesses and magnon speeds that we would give as values by a median 3%, and one in ten by over 14%, and it reversed the order's stability against small turns in 9 of the metals."]}, "run_times": {"this_property": ["r²SCAN single point (19 atoms, 32 k-points, spin-polarised, light settings): 34 s on 4 vCPUs (Intel Xeon).", "r²SCAN single point with exchange couplings (19 atoms, 6×6×6 k-mesh, spin-polarised): 19 min on 16 vCPUs (Intel Xeon).", "UppASD, classical Heisenberg Monte Carlo temperature scan with the model's ground state and spin waves (6 spins and 2,307 couplings per cell, supercells of some thousands of spins): 4.4 min on 2 vCPUs (Intel Xeon).", "Together these used 5.2 vCPU-hours."]}}